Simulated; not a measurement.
{"formula": "BaAg2SnSeS3", "space_group": "P1", "property": "point defect", "of": {"defect": "N on Se's site"}, "method": {"name": "r²SCAN+rVV10 supercell at one k-point, searched from several starting structures in PBEsol, corrected for its size, and set against HSE06's band edges", "program": "VASP 6.6.1, with our DFT code for the band edges and the permittivity, and pydefect 0.10.1 for the correction", "known_error": "Twenty-four acceptors' levels were 0.26 eV from measured ones on average, and mostly too deep; formation energies were 0.5 eV off for Schottky and Frenkel pairs, nearly all in halides, and a like calculation of neutral oxygen vacancies was 0.8 eV off."}, "notes": ["Charges from +1 to −1 were calculated, in a supercell of 48 atoms whose images lie 10.9 Å apart. There, at one mean-value k-point, away from Γ, VASP relaxed eight defect structures with PBEsol, and then, with r²SCAN+rVV10, the best at each charge that the defect held. A relaxation stops, often at its first step in the second functional, once it is predicted to gain under 4 meV more in the first or 8 meV in the second, and that gain is counted. One that runs out of steps may have up to 50 meV left. The size correction (after Kumagai and Oba) uses a static permittivity of 10.1 to 14.6 by axis.", "N₂ is taken as no richer than at 1000 K and 1 bar, and all else is at 0 K.", "Only the nearest neighbours are listed, so longer bonds may be left out.", "The remaining notes are on the crystal's structure and ground state.", "r²SCAN+rVV10 puts Cu's and Ag's filled d levels too high, so such a compound's gap is typically 0.6 to 1.1 eV too narrow, and can close."], "structure": {"cell": {"a": 6.4, "b": 6.44, "c": 6.487, "alpha": 115.2, "beta": 111.86, "gamma": 101.19}, "sites": [["Ag", "1a", 0, 0, 0], ["Ag", "1a", 0.3861, 0.356, 1.0005], ["Ba", "1a", 0.7019, 0.1931, 0.512], ["Sn", "1a", 0.1956, 0.6853, 0.4907], ["Se", "1a", 0.2312, 0.7214, 0.9069], ["S", "1a", 0.1741, 0.0612, 0.5101], ["S", "1a", 0.5612, 0.6531, 0.4849], ["S", "1a", 0.8306, 0.3162, 0.105]], "relaxed_in": "r²SCAN+rVV10", "starting_structure": "a calculated one from the Open Quantum Materials Database"}, "values": {"host_band_gap_eV": 1.21, "stable_charges": [0, -1], "transition_levels": [{"charges": "0/-1", "above_valence_band_eV": 0.04, "below_conduction_band_eV": 1.17, "kind": "shallow acceptor"}], "formation_energy_with_fermi_level_at_valence_band_top_eV": {"0": 3.58, "-1": 3.63}, "formation_energy_with_fermi_level_in_mid_gap_eV": 3.02, "growth_for_these_energies": {"favours_the_defect": "most", "chemical_potentials_from_elements_at_0_K_eV": {"N": -1.03, "Se": -0.46}, "in_equilibrium_with": ["elemental Ag", "N₂ gas at 1000 K and 1 bar", "solid BaAg₂SnS₄ from the Materials Project", "solid BaAg₂SnSe₄ from the Materials Project", "solid BaSnS₃ from the Materials Project"]}}, "ground_state": {"method": "r²SCAN+rVV10", "program": "our DFT code", "energy_above_hull_meV_per_atom": 4, "magnetic_order": "none"}, "notes_on_the_results": {"notes": ["Aligned by the mean electrostatic potential, HSE06's valence-band top lies 0.37 eV below r²SCAN+rVV10's, and its conduction-band bottom 0.21 eV above r²SCAN+rVV10's, whose gap is 0.63 eV with the supercell's settings. These values leave out spin–orbit coupling, which hardly changes the ground state's gap. Unless it is said below, a deep level stays put while those edges move, so its depth changes by that edge's shift.", "The level (0/−1) is shallow: no deeper state of its hole was found by a search that began in PBEsol, and a hydrogen-like model with a calculated band mass of 0.44 free-electron masses binds it by roughly 0.042 eV.", "At a charge of −1, it has 1 Sn at 2.02 Å, 2 Ag at 2.20 to 2.30 Å and 2 Ba at 2.87 to 3.22 Å, where Se had 1 Sn at 2.53 Å, 2 Ag at 2.56 to 2.93 Å and 2 Ba at 3.35 Å, and one Ag atom has moved 0.8 Å towards the defect's site.", "These energies put the crystal 4 meV per atom above its competing phases of other formulas, which is within the functional's error, so it is taken as level with them, which narrows the chemical potentials' range or fixes them."]}, "run_times": {"this_property": ["Our DFT code, r²SCAN single point (8 atoms, 4×4×4 k-mesh): 13 s on 4 vCPUs (AMD EPYC).", "Our DFT code, r²SCAN single point (8 atoms, 6×6×6 k-mesh): 13 s on 16 vCPUs (AMD EPYC).", "Our DFT code, r²SCAN single point with band energies (8 atoms, 5×5×5 k-mesh, bands at 373 k-points): 24 s on 16 vCPUs (AMD EPYC).", "Our DFT code, r²SCAN single point with band energies, 2 runs (8 atoms, 5×5×5 k-mesh): 21 s (bands at 15 k-points) and 25 s (bands at 30 k-points) on 4 vCPUs (AMD EPYC).", "Our DFT code, HSE06 single point with band energies (8 atoms, 100 k-points, bands at 2 k-points): 5.1 min on 16 vCPUs (AMD EPYC).", "Our DFT code, r²SCAN single point with band energies (8 atoms, 5×5×5 k-mesh, bands at 4 k-points): 26 s on 4 vCPUs (AMD EPYC).", "Our DFT code, r²SCAN DFPT Γ-point phonons, permittivity and Born charges with their ground state (8 atoms, 5×5×5 k-mesh, further k-points of its own for the field's response): 73 s on 16 vCPUs (AMD EPYC).", "pydefect, finite-size charge corrections, 8 runs: 2 to 3 s each on 4 vCPUs (AMD EPYC), summing to 22 s.", "Its runs, timed or not, include those on the perfect crystal, and any on an element, but not those behind its hull of competing phases."]}}